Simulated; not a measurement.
{"formula": "NaGa3Te5", "space_group": "R32", "property": "band gap", "method": {"name": "HSE06, without phonons or spin–orbit coupling, but for the values that name the coupling", "program": "dft", "known_error": "In our tests on 150 semiconductors to which it gave 1 to 4 eV, HSE06 missed the measured gap by 0.3 eV on average, and was up to about 1 eV too narrow in ionic ones."}, "notes": ["HSE06's band edges were sought on its k-mesh, at points where the ground state's bands lie at or near their edges, and where its own levels pointed to a narrower gap. So a place that symmetry doesn't fix is usually taken from those bands, and is only rough.", "The change that spin–orbit coupling makes to the gap is from HSE06 made self-consistent with it.", "HSE06's band edges weren't searched for again with the coupling, so its gap with that may really be narrower.", "In our tests on 16 gaps under 4 eV, HSE06 with the coupling was 0.2 eV narrower than measured on average, and it can be 1 eV narrower in an ionic crystal.", "Coordinates of k are in the reciprocal axes of the conventional cell."], "caution": "The crystal's structure or ground state is in some doubt; see the notes after the results.", "values": {"band_gap_eV": 1.87, "gap_type": "indirect, but nearly direct", "valence_top_at": "Γ", "conduction_bottom_at": "near k = (0, 0.56, 0.28)", "least_direct_gap_eV": 1.89, "least_direct_gap_at": "Γ", "band_gap_with_spin_orbit_eV": 1.6, "gap_type_with_spin_orbit": "indirect", "least_direct_gap_with_spin_orbit_eV": 1.65}, "structure": {"cell": {"a": 14.636, "c": 17.793}, "sites": [["Na", "3a", 0, 0, 0], ["Na", "9e", 0.2552, 0, 0.5], ["Ga", "18f", 0.0042, 0.59, 0.7477], ["Ga", "18f", 0.0759, 0.8863, 0.2624], ["Te", "6c", 0, 0, 0.3276], ["Te", "9d", 0.4214, 0, 0], ["Te", "9e", 0.8283, 0, 0.5], ["Te", "18f", 0.0344, 0.5682, 0.3964], ["Te", "18f", 0.0619, 0.1907, 0.1214]], "relaxed_in": "r²SCAN+rVV10", "starting_structure": "a measured one from the Crystallography Open Database"}, "ground_state": {"method": "r²SCAN+rVV10", "program": "dft", "energy_above_hull_meV_per_atom": 0, "band_gap_eV": 1.46, "band_gap_with_spin_orbit_eV": 1.22, "magnetic_order": "none"}, "notes_on_the_results": {"notes": ["At their nearest, the two edges' k-points lie 0.29 Å⁻¹ apart.", "The remaining notes are on the crystal's structure and ground state.", "The ground state's band edges weren't searched for again with spin–orbit coupling, so its gap with that may be too wide."]}, "run_times": {"this_property": ["HSE06 single point with band energies, 2 runs (36 atoms, bands at 1 k-point): 23 s (4 k-points) and 40 s (2×2×2 k-mesh) on 32 vCPUs (AMD EPYC).", "HSE06+SOC single point with band energies (36 atoms, 4 k-points, bands at 1 k-point): 3.2 min on 32 vCPUs (AMD EPYC).", "Together these used 2.2 vCPU-hours."]}}